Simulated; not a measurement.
{"formula": "Y2Ru2Zn2C", "space_group": "C2/m", "property": "electric field gradients and quadrupole couplings", "method": {"name": "r²SCAN", "program": "dft", "known_error": "In our tests on 74 crystals, 83 quadrupole couplings of various elements lay typically 10% from the measured ones, and within 25% four times in five, though small ones can be far off."}, "notes": ["The gradients are for atoms at rest. Vzz is the tensor's principal value of largest size. A coupling is the size of eQVzz/h, for the isotope's tabulated quadrupole moment Q (Stone, IAEA, INDC(NDS)-0833, 2021)."], "caution": "Some of these results are doubtful; see the notes after them.", "structure": {"cell": {"a": 10.753, "b": 3.804, "c": 7.166, "beta": 124.4}, "sites": [["Y", "4i", 0.4321, 0, 0.7123], ["Ru", "4i", 0.1956, 0, 0.0694], ["Zn", "4i", 0.1355, 0, 0.6666], ["C", "2a", 0, 0, 0]], "relaxed_in": "r²SCAN", "starting_structure": "a calculated one from the Alexandria database"}, "values": {"sites": {"Y": {"Vzz_1e21_V_per_m2": -1.02, "asymmetry": 0.76}, "Ru": {"Vzz_1e21_V_per_m2": -2.66, "asymmetry": 0.82, "isotope": "101Ru", "quadrupole_coupling_size_MHz": 29.5, "highest_NQR_line_MHz": 8.05}, "Zn": {"Vzz_1e21_V_per_m2": -3.59, "asymmetry": 0.28, "Vzz_axis": "at 35° to its shortest bond (to Zn)", "isotope": "67Zn", "quadrupole_coupling_size_MHz": 10.6, "highest_NQR_line_MHz": 3.13}, "C": {"Vzz_1e21_V_per_m2": -2.93, "asymmetry": 0.37}}}, "ground_state": {"method": "r²SCAN", "program": "dft", "energy_above_hull_meV_per_atom": 0, "magnetic_order": "none"}, "notes_on_the_results": {"notes": ["At Y, Ru and C, a coarser mesh of k-points may change the gradient by up to a quarter, or by 0.04 × 10²¹ V/m² where it is small.", "Where the asymmetry is near 1, Vzz's sign and axis say little."]}, "run_times": {"this_property": ["r²SCAN single point with electric field gradients, 2 runs (7 atoms): 19 s (1,701 k-points) and 33 s (3,630 k-points) on 16 vCPUs (AMD EPYC)."]}}